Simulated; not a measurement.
{"formula": "Ga2O3", "space_group": "C2/m", "property": "an insulator's quasiparticle gap, with spin–orbit coupling", "method": {"name": "G₀W₀ with spin–orbit coupling, starting from the crystal as relaxed in r²SCAN", "program": "dft", "run_in": "G₀W₀ with spin–orbit coupling", "as_run": ["G₀W₀ from r²SCAN, by the DFT code, on the structure that r²SCAN relaxed in the DFT code, with the screening's full dependence on frequency and without phonons. Each band edge is then moved as spin–orbit coupling moves it in r²SCAN."], "by_quantity": ["band gap, least direct gap: G₀W₀ from r²SCAN, plus r²SCAN's shift by spin–orbit coupling"], "in_general": "One step of many-body perturbation theory corrects the band edges, usually r²SCAN's. With elements beyond Ni, each then moves as spin–orbit coupling moves it in r²SCAN. Excitons and phonons are left out. On 23 heavy-atom crystals it missed measured gaps by 0.2 eV on average and 0.9 at worst, mostly too wide. Beyond those, CsF's was 0.8 too narrow. Copper's filled d levels make gaps about 1 eV too narrow, probably partly because our basis is incomplete. The DFT code calculates the quasiparticle levels, and r²SCAN's with and without the coupling. Our own scripts extrapolate the first in plane waves and k-points, interpolate them onto the crystal's denser bands, and add the coupling's effect.", "caveats": ["No parameter was fitted to measurement, but r²SCAN is G₀W₀'s usual start here because it came nearest to measured gaps in tests, which may have included this crystal."]}, "notes": ["G₀W₀ from r²SCAN, by the DFT code, on the structure that r²SCAN relaxed in the DFT code, with the screening's full dependence on frequency and without phonons. Each band edge is then moved as spin–orbit coupling moves it in r²SCAN."], "structure": {"cell": {"a": 12.257, "b": 3.039, "c": 5.808, "beta": 103.8}, "sites": [["Ga", "4i", 0.0905, 0, 0.2948], ["Ga", "4i", 0.3413, 0, 0.1855], ["O", "4i", 0.1642, 0, 0.6091], ["O", "4i", 0.1733, 0, 0.0635], ["O", "4i", 0.4963, 0, 0.7562]], "relaxed_in": "r²SCAN", "starting_structure": "a measured one from the Crystallography Open Database"}, "values": {"band_gap_by_G₀W₀_plus_r²SCAN's_shift_by_spin–orbit_coupling_in_eV": 4.84, "least_direct_gap_by_G₀W₀_plus_r²SCAN's_shift_by_spin–orbit_coupling_in_eV": 4.94, "excess_of_the_least_direct_gap_over_the_band_gap_by_G₀W₀_plus_r²SCAN's_shift_by_spin–orbit_coupling_in_eV": 0.09}, "notes_on_the_results": {"notes": ["Band gap in G₀W₀, with spin–orbit coupling: 4.84 eV, indirect, from the zone-boundary point k = (1, 0, −0.5) to Γ. The least direct gap is 4.94 eV, at Γ. Here k is in the reciprocal axes of the conventional cell. Without the coupling the band gap is 4.84 eV. The steps and the error that follow are of that gap.", "In r²SCAN, G₀W₀'s two edge states lie 3.04 eV apart. With bare exact exchange in place of r²SCAN's exchange and correlation they would lie 12.8 eV apart, so screening takes back 8.0 eV. The quasiparticles' weights Z are 0.78 at the top and 0.84 at the bottom.", "Convergence: 72 k-points, with the screening and the empty bands cut off at 100 eV, give an unconverged 4.49 eV. Extrapolating the mesh, from 48 and 72 points, changes that by −0.02 eV. Extrapolating the basis, by runs with harder PAW files and cutoffs of up to 260 eV on a coarser mesh, and by a remainder that is fitted to higher cutoffs in small cells, changes it by +0.38 eV. The numerical error is about ±0.08 eV, mostly from the basis."], "on_the_method": {"caveats": ["The numerical error is about ±0.08 eV, mostly from the basis."], "uncertainty_of_the_calculation": {"band gap": "0.08 eV"}}}, "run_times": {"this_calculation": ["G₀W₀@r²SCAN quasiparticle energies with their ground state, 5 runs (10 atoms): from 10 s (6 k-points, 283 bands, 100 eV screening cutoff) to 10 min (48 k-points, 283 bands, 100 eV screening cutoff) on 4 vCPUs, summing to 17 min.", "G₀W₀@r²SCAN quasiparticle energies with their ground state (10 atoms, 72 k-points, 283 bands, 100 eV screening cutoff): 2.5 min on 16 vCPUs (AMD EPYC).", "r²SCAN single point with band energies, 2 runs (10 atoms, 96 k-points): 9 s (bands at 32 k-points) and 12 s (bands at 1 k-point) on 4 vCPUs (Intel Xeon).", "r²SCAN+SOC single point with band energies (10 atoms, 96 k-points, with a search for the band edges over many further k-points): 81 s on 16 vCPUs (Intel Xeon).", "Together these used 2.2 vCPU-hours."]}}